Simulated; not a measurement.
{"formula": "SrAlGeH", "space_group": "P3m1", "property": "electric field gradients and quadrupole couplings", "method": {"name": "r²SCAN", "program": "dft", "known_error": "In our tests on 74 crystals, 83 quadrupole couplings of various elements lay typically 10% from the measured ones, and within 25% four times in five, though small ones can be far off."}, "notes": ["The gradients are for atoms at rest. Vzz is the tensor's principal value of largest size. A coupling is the size of eQVzz/h, for the isotope's tabulated quadrupole moment Q (Stone, IAEA, INDC(NDS)-0833, 2021).", "Our tests had no ²H."], "structure": {"cell": {"a": 4.24, "c": 4.99}, "sites": [["Sr", "1a", 0, 0, 0], ["Al", "1b", "1/3", "2/3", 0.4578], ["Ge", "1c", "2/3", "1/3", 0.5601], ["H", "1b", "1/3", "2/3", 0.1111]], "relaxed_in": "r²SCAN", "starting_structure": "a calculated one from the Materials Project"}, "values": {"sites": {"Sr": {"Vzz_1e21_V_per_m2": 2.38, "asymmetry": 0.0, "isotope": "87Sr", "quadrupole_coupling_size_MHz": 17.6, "highest_NQR_line_MHz": 2.93}, "Al": {"Vzz_1e21_V_per_m2": 1.38, "asymmetry": 0.0, "Vzz_axis": "along c (towards a neighbouring H)", "isotope": "27Al", "quadrupole_coupling_size_MHz": 4.91, "highest_NQR_line_MHz": 1.47}, "Ge": {"Vzz_1e21_V_per_m2": -3.3, "asymmetry": 0.0, "isotope": "73Ge", "quadrupole_coupling_size_MHz": 15.6, "highest_NQR_line_MHz": 2.6}, "H": {"Vzz_1e21_V_per_m2": 0.46, "asymmetry": 0.0, "isotope": "2H", "quadrupole_coupling_size_MHz": 0.032, "highest_NQR_line_MHz": 0.024}}}, "ground_state": {"method": "r²SCAN", "program": "dft", "energy_above_hull_meV_per_atom": 0, "magnetic_order": "none"}, "notes_on_the_results": {"notes": ["By Löwdin's projections, Al's p orbital along the axis of Vzz holds 0.60 electrons, and the two across it 0.68 each on average. These counts move charge from anions to cations, so they compare only between sites with like neighbours, and to about 0.03 electron. In our tests an imbalance of under 0.2 electron followed the gradient poorly.", "The remaining notes are on the crystal's structure and ground state.", "At its size, the gap in r²SCAN is typically 20 to 40% too narrow, by our tests, and can be under half the real one."]}, "run_times": {"this_property": ["r²SCAN single point with electric field gradients (4 atoms, 486 k-points): 4 s on 4 vCPUs (AMD EPYC).", "r²SCAN single point (4 atoms, 486 k-points): 5 s on 4 vCPUs (AMD EPYC).", "Together these used 36 vCPU-seconds."]}}